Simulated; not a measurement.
{"formula": "AgAu3Zn6", "space_group": "P2_1/m", "property": "orbital make-up of the electronic states", "method": {"name": "r²SCAN, with Löwdin's projections of the states", "program": "our DFT code", "known_error": "In our tests on 61 crystals, our DFT code and VASP agreed within 0.05 eV on a centre and 1 point on a share nine times in ten, but another choice of orbitals often changes a share by 10 to 60% of itself, and typically moves a centre by 0.1 eV, or by 0.3 for an early metal's d and 0.7 for a metal's p."}, "notes": ["Our DFT code projects the states on free atoms' orbitals, made orthogonal by Löwdin's method, and our own script averages over energy, so counts and shares are approximate.", "A shell's centre is the mean energy of the middle 80% of its filled states, over all its element's atoms, and its marks are the means around their 10% and 90% points. Its count includes its share of the bonds, so a formally empty shell has one too.", "In our tests against measurement (in arXiv:1505.05245 and arXiv:2007.11150), r²SCAN put the d states of Zn and Cd 1.6 to 3.2 eV too high.", "Energies are from the Fermi level, and states are counted down to −12 eV, or −17 for Zn 3d. A shell may have gaps between its marks, so its centre is a mean and needn't be a level. Weight in a distant band can pull a mark far out, and the centre too.", "Densities of states are of both spins, and are converged to about 5%, except beside narrow peaks and in dips. Those at the Fermi level are averaged over about 0.1 eV, so beside a steep edge they take in its tail.", "These states are calculated without spin–orbit coupling, which would split Au 5d."], "caution": "Some of these results are doubtful; see the notes after them.", "values": {"filled_shells": {"Ag 4d": {"electrons_per_atom": 9.9, "centre_eV": -5.39, "lower_mark_eV": -6.9, "upper_mark_eV": -4.1}, "Au 5d": {"electrons_per_atom": 9.8, "centre_eV": -5.18, "lower_mark_eV": -7.2, "upper_mark_eV": -3.7}, "Zn 3d": {"electrons_per_atom": 10.0, "centre_eV": -7.88, "lower_mark_eV": -8.4, "upper_mark_eV": -7.0}}, "states_at_the_fermi_level_per_eV_per_atom": 0.24, "mean_states_per_eV_per_atom_in_ranges_from_the_fermi_level": {"−1.5 to 0 eV": 0.27, "−0.3 to 0 eV": 0.25, "0 to 0.3 eV": 0.24, "0 to 1.5 eV": 0.22}, "shares_at_the_fermi_level_percent": {"Au 5d": 8, "Ag 4d": 2, "Zn 3d": 1, "the rest": 89}, "states_at_the_fermi_level_per_eV_per_atom_of_its_element": {"Ag 4d": 0.04, "Au 5d": 0.061, "Zn 3d": 0.005}}, "structure": {"cell": {"a": 7.479, "b": 4.483, "c": 9.713, "beta": 109.62}, "sites": [["Ag", "2e", 0.111, 0.25, 0.0689], ["Au", "2e", 0.3231, 0.25, 0.8716], ["Au", "2e", 0.6941, 0.25, 0.4734], ["Au", "2e", 0.9184, 0.25, 0.2767], ["Zn", "2e", 0.1067, 0.25, 0.5691], ["Zn", "2e", 0.3042, 0.25, 0.3664], ["Zn", "2e", 0.5036, 0.25, 0.6691], ["Zn", "2e", 0.5052, 0.25, 0.175], ["Zn", "2e", 0.7055, 0.25, 0.9709], ["Zn", "2e", 0.903, 0.25, 0.7682]], "relaxed_in": "r²SCAN", "starting_structure": "a calculated one from the Alexandria database"}, "ground_state": {"method": "r²SCAN", "program": "our DFT code", "energy_above_hull_meV_per_atom": 24, "magnetic_order": "none"}, "notes_on_the_results": {"notes": ["Within 1.5 eV of the Fermi level the density of states, per eV and atom and averaged over about 0.1 eV, is highest (0.29) at −0.80 eV. Within 1.5 eV of the Fermi level it is lowest (0.17) at the upper end of that range.", "The rest of the states lies in shells that aren't named, such as most elements' outer s, or in no orbital, as between the atoms. At the Fermi level it is so large that the named shells are a poor description. Most metals' empty p shells aren't projected on, so their neighbours' counts and shares take in part of that weight."]}, "run_times": {"this_property": ["Our DFT code, r²SCAN single point with density of states (20 atoms, 160 k-points, 1,050-point k-mesh for the density of states): 66 s on 16 vCPUs (AMD EPYC)."]}}